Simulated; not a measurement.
{"formula": "Mg3P2", "space_group": "Ia-3", "property": "surface energy and band edges", "of": {"face": "(1 1 1)", "termination": "3 Mg, with 3 Mg at 0.22 Å and 3 Mg at 0.36 Å beneath it as cut"}, "method": {"name": "r²SCAN on a slab, with HSE06 for the band edges that are marked so", "program": "dft", "known_error": "In our tests on ten faces, ionisation energies were on average 0.4 eV off in HSE06 and 0.8 in r²SCAN, and up to 1.1 and 1.7 too low (MgO), and seven faces' affinities 0.3 and 0.4 eV off on average, and up to 0.9 and 1.2; the surface energy is untested."}, "notes": ["The cut breaks 9.6 Mg–P (2.53 to 2.63 Å) bonds per nm², for the two new faces together.", "The slab is bare and stoichiometric. A learned potential (PET-OMat) chose its cut and starting positions, from which r²SCAN relaxed it, with its middle held. A reconstruction may have been missed.", "The remaining notes are on the crystal's structure and ground state.", "The gap in r²SCAN is typically 20 to 30% too narrow, by our tests."], "structure": {"cell": {"a": 12.011}, "sites": [["Mg", "48e", 0.1038, 0.1362, 0.6299], ["P", "8a", 0, 0, 0], ["P", "24d", 0.2737, 0, 0.25]], "relaxed_in": "r²SCAN", "starting_structure": "a measured one from the Crystallography Open Database", "slab": {"atoms": 200, "thickness_A": 17.3, "surface_cell": {"a": 16.99, "b": 16.99, "gamma": 60.0}}}, "values": {"surface_energy_J_per_m2": 0.68, "ionisation_energy_eV": 4.42, "electron_affinity_eV": 2.45, "ionisation_energy_hse06_eV": 4.64, "electron_affinity_hse06_eV": 2.4, "gap_at_face_eV": 1.97, "tensile_surface_stress_averaged_over_directions_N_per_m": -0.1, "outer_atoms_move_out_from_slab_middle_A": {"Mg": -0.26}}, "ground_state": {"method": "r²SCAN", "program": "dft", "energy_above_hull_meV_per_atom": 0, "magnetic_order": "none"}, "run_times": {"this_property": ["The learned potential PET-OMat, first guess at the structure, which DFT may not use (40 atoms): 7 s on 4 vCPUs (AMD EPYC).", "The learned potential PET-OMat, screening and relaxations of candidate slabs, 4 runs: from 1.7 min (at most 128 atoms, 1 face) to 5.4 min (at most 128 atoms, 6 faces) on 16 vCPUs, summing to 13 min.", "r²SCAN relaxation in a fixed cell, 9 runs (cell with vacuum): from 27 s (120 atoms, 1 k-point, 5 steps) to 10 min (200 atoms, 12 k-points, 5 steps) on 16 vCPUs (AMD EPYC), summing to 30 min.", "r²SCAN single point, 19 runs: from 22 s (80 atoms, 4 k-points, cell with vacuum) to 14 min (200 atoms, 24 k-points, cell with vacuum) on 16 vCPUs (AMD EPYC), summing to 65 min.", "r²SCAN single point, 3 runs (40 atoms): from 18 s (12 k-points) to 38 s (20 k-points) on 4 vCPUs (AMD EPYC), summing to 88 s.", "r²SCAN single point with band energies, 4 runs (cell with vacuum): from 3.1 min (120 atoms, 4 k-points, bands at 14 k-points) to 21 min (200 atoms, 24 k-points, bands at 14 k-points) on 16 vCPUs (AMD EPYC), summing to 39 min.", "r²SCAN single point with band energies, 2 runs (40 atoms, bands at 1 k-point): 15 s (2×2×2 k-mesh) and 21 s (3×3×3 k-mesh) on 4 vCPUs (AMD EPYC).", "HSE06 single point (40 atoms, 3×3×3 k-mesh): 25 s on 32 vCPUs (AMD EPYC).", "HSE06 single point, 4 runs (cell with vacuum): from 2.9 min (80 atoms, 4 k-points) to 16 min (120 atoms, 4 k-points) on 16 vCPUs (AMD EPYC), summing to 26 min.", "Together these used 47 vCPU-hours.", "These runs were for 4 cuts of its faces together."]}}